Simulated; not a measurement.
{"formula": "Hf5ZrN5", "space_group": "C2/m", "property": "optical response and colour of a metal", "method": {"name": "r²SCAN", "program": "dft", "known_error": "In our tests on 21 metals, its reflectance near 633 nm missed the measured one by 4 percentage points in the median, but by 19 to 28 in copper, TiN and AuAl₂, and in an earlier test by 38 in VN."}, "notes": ["The spectrum is that of independent particles, without local fields or spin–orbit coupling. The free electrons' damping isn't calculated, but taken as 0.1 eV. The transitions between bands are smeared by 0.1 eV, and their lifetimes, which would smooth peaks and dips, are left out.", "A reflectance is a flat surface's at normal incidence, and the colour is that of its mirror reflection in daylight. They and ε are means over polarisations. The film is free-standing and has that mean ε, and the sunlight is AM1.5G. The sphere is far smaller than the wavelength, and a value for a range is a mean over photon energy.", "The lowest plasmon is taken as the first energy at which ε₁ rises through zero with an ε₂ under 2, or under 5 if that zero is sharp. The strongest peak of energy loss can lie far higher. Over 8 eV ε₁ often grazes zero, so the plasmon can be many eV wide, and another zero could have counted. Its energy hasn't been tested against measurement."], "values": {"unscreened_plasma_energy_of_free_electrons_eV": 4.13, "least_unscreened_plasma_energy_over_polarisations_eV": 3.79, "polarisation_of_plasmon_and_onset": "in the direction in which the crystal conducts best", "lowest_plasmon_eV": 19.01, "interband_onset_eV": null, "reflectance_percent": {"450 nm": 55, "550 nm": 63, "633 nm": 64, "650 nm": 64}, "permittivity_at_633_nm": {"ε1": -8.9, "ε2": 17}, "interband_ε2": {"0.5 eV": 84, "0.75 eV": 61, "1 eV": 40, "1.25 eV": 30, "1.5 eV": 26, "2 eV": 17, "3 eV": 8.1, "5 eV": 4.5}, "plasmonic_quality_−ε1/ε2_at_633_nm": 0.52, "colour_CIELAB": {"L*": 83, "a*": -1, "b*": 6, "C*": 6}, "sunlight_absorbed_by_an_opaque_piece_percent": 35, "daylight_through_a_10_nm_film_percent": 29, "width_of_hyperbolic_range_eV": 0.0, "absorption_of_a_small_sphere_in_water_um2_per_um3": {"400 to 700 nm": 22, "700 to 1350 nm": 4.6}, "mean_interband_ε2_from_800_to_2500_nm": 45}, "structure": {"cell": {"a": 10.1, "b": 4.577, "c": 6.377, "beta": 108.61}, "sites": [["Hf", "2a", 0, 0, 0], ["Hf", "4i", 0.3309, 0, 0.168], ["Hf", "4i", 0.3316, 0, 0.6646], ["Zr", "2c", 0, 0, 0.5], ["N", "2d", 0, 0.5, 0.5], ["N", "4i", 0.1686, 0, 0.8357], ["N", "4i", 0.1712, 0, 0.3354]], "relaxed_in": "r²SCAN", "starting_structure": "a calculated one from the Alexandria database"}, "ground_state": {"method": "r²SCAN", "program": "dft", "energy_above_hull_meV_per_atom": 49, "magnetic_order": "none"}, "notes_on_the_results": {"notes": ["The free electrons' plasma energy is 4.13 eV (4.6 at 25° from c, 4.0 along b and 3.8 at 44° from a). The plasmon is given for light polarised in the direction in which the crystal conducts best. That polarisation's ε₁ first rises through zero at 4.19 eV, but with an ε₂ of 3.9 that is too damped to count as a plasmon. With such a loss a zero counts only if its width is under a fifth of its energy, and this one's width is 1.80 eV. The lowest zero that is sharp, or has little loss, is the plasmon at 19.01 eV.", "For light polarised in the direction in which the crystal conducts best, the ε₂ of the transitions between bands is already over 1 at 0.3 eV, the lowest energy that is looked at, so no onset is given. A clear window, in which it stays under 1 just above the plasmon, is looked for only where the plasmon lies under 5 eV.", "At 633 nm, by axis, ε is −16 + 14i at 45° from c, −6.6 + 19i at 26° from a and −4.1 + 18i along b. Depending on the polarisation, the reflectance runs from 57 to 74%, a contrast of 17 points.", "Between 0.5 and 5 eV, a small sphere of it in water absorbs with its most prominent peak at 3.44 eV, where its cross-section for each volume is 68 μm² per μm³ and ε is −1.6 + 4.3i for the polarisation that absorbs most. The sphere's plasmon needs ε₁ near −3.5 and a small ε₂.", "From 3.64 eV to 4.19 eV, ε₁ is negative for one polarisation and positive for another, and that is the widest of several such stretches. But to count as hyperbolic it has to be larger in size than ε₂ in both, and no such range is 0.05 eV wide. Within that stretch it comes nearest at 4.01 eV, where ε is −0.74 + 4.4i at 18° from c and 0.70 + 4.3i at 36° from a."]}, "run_times": {"this_property": ["r²SCAN single point with independent-particle optics (11 atoms, 480 k-points, 75 empty bands): 40 min on 16 vCPUs (AMD EPYC)."]}}